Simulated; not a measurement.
{"formula": "CdSnF6", "space_group": "R-3", "property": "point defect", "of": {"defect": "Nb on Sn's site"}, "method": {"name": "HSE06 supercell at one k-point, with the atoms held where r²SCAN left them after a search in PBEsol, and corrected for its size", "program": "VASP 6.6.1, with our DFT code for the band gap and the permittivities, and pydefect 0.10.1 for the correction"}, "notes": ["Charges from +1 to −1 were calculated, in a supercell of 48 atoms whose images lie 9.5 Å apart. There, at one mean-value k-point, away from Γ, VASP relaxed nine defect structures with PBEsol, and then, with r²SCAN, the best at each charge that the defect held. A relaxation stops, often at its first step in the second functional, once it is predicted to gain under 4 meV more in the first or 8 meV in the second, and that gain is counted. One that runs out of steps may have up to 50 meV left. The size correction (after Kumagai and Oba) uses a static permittivity of 5.4 to 6.0 by axis.", "Only the nearest neighbours are listed, so longer bonds may be left out.", "The remaining notes are on the crystal's structure and ground state.", "The gap of a halide in r²SCAN is typically 25 to 35% too narrow, by our tests."], "caution": "Some of these results are doubtful; see the notes after them.", "structure": {"cell": {"a": 5.287, "c": 14.849}, "sites": [["Cd", "3a", 0, 0, 0], ["Sn", "3b", 0, 0, 0.5], ["F", "18f", 0.0158, 0.3109, 0.5775]], "relaxed_in": "r²SCAN", "starting_structure": "a calculated one from the Materials Project"}, "values": {"host_band_gap_eV": 6.25, "stable_charges": [1, 0], "transition_levels": [{"charges": "+1/0", "above_valence_band_eV": 5.13, "below_conduction_band_eV": 1.12}]}, "ground_state": {"method": "r²SCAN", "program": "our DFT code", "energy_above_hull_meV_per_atom": 0, "magnetic_order": "none"}, "notes_on_the_results": {"notes": ["VASP then ran HSE06 on two of the defect's structures and on the perfect cell, with the atoms held. Those are the states that were stable in r²SCAN or might become so, with any other spin that lay lowest in PBEsol but that neither of the two could hold, and the hybrid hasn't tested any other charge. The valence-band top is the perfect cell's highest level, moved by r²SCAN's step from its k-point to the true top, and the gap of 6.3 eV is HSE06's by our DFT code. These values leave out spin–orbit coupling, which hardly changes the ground state's gap.", "As the Fermi level rises through the gap, the defect's charge goes from +1 to 0. (+1/0) lies 5.13 eV above the valence-band top and 1.12 eV below the conduction-band bottom. No negative state was found to be stable in the gap.", "Counting from the valence-band top, the study from r²SCAN's energies, in the same gap, has (+1/0) at 5.32 eV.", "At a charge of +1, it has 6 F at 1.94 Å, where Sn had 6 F at 1.97 Å. At a charge of 0, with one unpaired electron and 93% of the atoms' spin on one Nb, it has 6 F at 1.99 to 2.03 Å, where Sn had 6 F at 1.97 Å.", "Where Nb has a partly filled d or f shell, its levels are less sure, since its structures and spins come from semilocal functionals, and a hybrid too can misplace such a shell. At a charge of −1 the extra electrons spread widely from each of the search's usual starting structures that settled in PBEsol, whose conduction band lies too low. So three distorted starting structures were relaxed again at a k-point where that band lies 0.87 eV higher. None gave a settled structure with those electrons localised in the gap. A DX centre isn't ruled out.", "HSE06 often makes so wide a gap too narrow, by a few tenths of an eV or, in the widest, by over 2 eV, so levels may lie further from one edge or both than is given, and one just inside the true gap may be missed."], "on_the_method": {"known_error": "Twenty donors' levels were 0.13 eV from measured ones on average, but the eight deeper than 0.1 eV were 0.3 off and the worst 1.2."}}, "run_times": {"this_property": ["Our DFT code, r²SCAN single point (8 atoms, 98 k-points): 4 s on 4 vCPUs (AMD EPYC 9R45).", "Our DFT code, HSE06 single point with band energies (8 atoms, 50 k-points, bands at 1 k-point): 19 s on 16 vCPUs (AMD EPYC).", "Our DFT code, r²SCAN single point with band energies (8 atoms, 196 k-points, bands at 4 k-points): 7 s on 4 vCPUs (Intel Xeon).", "Our DFT code, r²SCAN DFPT Γ-point phonons, permittivity and Born charges with their ground state (8 atoms, 98 k-points, further k-points of its own for the field's response): 18 s on 16 vCPUs (AMD EPYC).", "pydefect, finite-size charge corrections, 9 runs: 2 to 3 s each on 4 vCPUs (AMD EPYC), summing to 22 s.", "Its runs, timed or not, include those on the perfect crystal, and the semilocal search for the defect's structures."]}}